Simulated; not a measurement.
{"formula": "Ag3OsI2F6", "space_group": "C2/m", "property": "altermagnetism and spin splitting", "method": {"name": "r²SCAN", "program": "dft", "known_error": "Its classing of a given order agreed with a second analysis for all 137 antiferromagnets in our tests, so it is as sure as the calculated order and structure."}, "notes": ["The values leave out spin–orbit coupling.", "The remaining notes are on the crystal's structure and ground state.", "With spin–orbit coupling a gap in r²SCAN is usually too narrow, so it needn't be nearer the real one than the gap without.", "The magnetic orders were compared without spin–orbit coupling, which is strong on Os, and can change which is lowest.", "r²SCAN can choose the wrong magnetic order, or give one to a crystal that really has none."], "caution": "The crystal's structure or ground state is in some doubt; see the notes after the results.", "structure": {"cell": {"a": 14.021, "b": 7.342, "c": 4.836, "beta": 92.29}, "sites": [["Ag", "2a", 0, 0, 0], ["Ag", "4f", 0.25, 0.25, 0.5], ["Os", "2d", 0, 0.5, 0.5], ["I", "4i", 0.1899, 0, 0.12], ["F", "4i", 0.3888, 0, 0.7091], ["F", "8j", 0.0571, 0.3152, 0.7239]], "relaxed_in": "r²SCAN", "starting_structure": "a calculated one from the Alexandria database"}, "values": {"is_altermagnet": false, "largest_spin_moment_within_a_sphere_μB": 1.4}, "ground_state": {"method": "r²SCAN", "program": "dft", "energy_above_hull_meV_per_atom": 0, "magnetic_order": "antiferromagnetic"}, "notes_on_the_results": {"notes": ["In the calculated order, spins are opposed in all of the Os–Os pairs at 4.84 Å. The real crystal's pattern can be another.", "It isn't an altermagnet, since a translation takes one spin's atoms to the other's, which makes the two spins' bands the same at every k-point. None of the orders that were searched is one.", "The remaining notes are on the crystal's structure and ground state.", "The ground state's band edges weren't searched for again with spin–orbit coupling, so its gap with that may be too wide.", "Without a U, the gap in r²SCAN of a compound with moments on an open d shell can be several times too narrow."]}}